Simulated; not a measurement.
{"material": "amorphous Zn₆₈Sn₃₂ oxide", "family": "amorphous oxide semiconductors", "design": {"base": "Zn", "second": "Sn", "second_percent": 32, "third": null, "third_percent": 0, "fourth": null, "fourth_percent": 0}, "nominal_atomic_percent": {"O": 56.9, "Sn": 13.79, "Zn": 29.31}, "method": "One cell of this glass, which learned potentials quenched from the melt and DFT then relaxed. One cell's values scatter about the glass's. Springs kept the hot anions from pairing. So fast a quench leaves more disorder than a real glass has, and the composition may really crystallise or unmix. VASP then calculated the cells in r²SCAN+rVV10 at one k-point, without spin. A cell counts as relaxed if no force is over 0.15 eV/Å. A learned potential proposes how the ions follow a strain or a field, and directions in which it slides are pinned. That can leave one cell's modulus a fifth too high. The moduli are Voigt's averages, an upper bound. Neighbours are counted within 1.32 times the cation's usual distance to its three nearest anions, and their means are over the cations. The mean bond length averages each kind of bond's median. The formation energy is from the elements' crystals and molecules, whose runs had their own cutoff and k-meshes, with no correction. The electrons' responses are plain r²SCAN's. ε∞ is from our DFT code, by perturbation theory on a 3×3×3 mesh, with the cells as VASP had relaxed them. The ions' part of κ is VASP's, with Born charges from a finite field at one k-point. The spectrum is VASP's, of independent electrons on a 3×3×3 mesh, with the empty bands raised by HSE06's shift. Tauc's line is fitted where α is 30,000 to 200,000 per cm, and no gap is given where it ends well below the cells' lowest transitions. The index is at 633 nm, from our DFT code's ε∞, with that spectrum's dispersion.", "check_against_measurements": {"summary": "Against measurements on dense films and bulk glasses of oxides and oxynitrides, this method's mean error, and its root-mean-square error in a change, were: density 1% low and 5% (45 cases); Young's modulus 18% low and 21% (29 cases); index 1% high and 3% (34 cases); dielectric constant κ 3% low and 37% (76 cases); Tauc gap 13% low and 23% (31 cases, and 1 with no value). Over amorphous materials of all sorts, they were 1% high and 2% for 50 bond lengths, and 1% high and 13% for 53 coordination numbers. No formation energy or thermal conductivity was compared. Those cases had ε∞ from VASP's finite field at one k-point, so the index and κ with our DFT code's ε∞ haven't been compared with measurements.", "properties": {"density": {"bar": "met", "least_change_taken_as_resolved": "12%"}, "Young's modulus": {"bar": "missed, with an error in a change of 21% (23% among films), against a bar of 11% and 64% for predicting no change", "least_change_taken_as_resolved": "26%"}, "refractive index": {"bar": "missed, with an error in a change of 4.1% among films, against a bar of 3.5% and 19% for predicting no change", "least_change_taken_as_resolved": "7%"}, "dielectric constant κ": {"bar": "missed, with an error in a change of 37% (45% among films), against a bar of 15% and 90% for predicting no change", "least_change_taken_as_resolved": "57%"}, "mean bond length": {"bar": "missed, with an error in a change of 2.7% among films, against a bar of 2% and 22% for predicting no change", "least_change_taken_as_resolved": "4%"}, "mean coordination number": {"bar": "missed, with an error in a change of 13% (15% among films), against a bar of 10% and 69% for predicting no change", "least_change_taken_as_resolved": "17%"}}}, "atoms_in_the_cell": {"O": 57, "Sn": 14, "Zn": 29}, "density_g_per_cm3": 6.06, "youngs_modulus_gpa": 107.538, "mean_coordination": 4.814, "mean_bond_length_angstrom": 2.027, "formation_energy_ev_per_atom": -1.64, "static_dielectric_constant": 14.966, "refractive_index": 2.149, "bulk_modulus_gpa": 116.184, "shear_modulus_gpa": 39.955, "electronic_dielectric_constant": 4.327, "hse06_gap_between_levels_at_gamma_ev": 2.121, "failures": [], "structure_from_the_learned_potential": {"cubic_cell_side_angstrom": 10.723, "positions_angstrom": {"O": [[2.118, 8.527, 8.866], [5.467, 1.74, 9.553], [4.671, 7.349, 1.02], [7.513, 8.223, 6.977], [6.16, 10.524, 7.798], [8.087, 3.104, 9.434], [0.147, 3.653, 9.117], [4.419, 4.417, 1.679], [9.015, 5.378, 7.61], [0.113, 6.147, 0.034], [6.791, 3.144, 7.097], [10.587, 6.327, 2.895], [10.567, 2.617, 3.326], [7.906, 2.775, 4.499], [6.667, 2.847, 1.39], [3.863, 9.699, 2.704], [7.718, 5.915, 10.012], [8.526, 0.85, 7.122], [6.855, 6.09, 1.934], [0.724, 10.24, 7.032], [9.958, 8.164, 5.202], [0.925, 0.756, 9.359], [0.137, 2.534, 6.439], [1.652, 0.618, 4.289], [5.425, 4.452, 4.155], [8.739, 8.29, 1.883], [1.953, 8.23, 4.745], [8.015, 5.943, 4.881], [4.83, 1.4, 4.008], [2.629, 5.869, 9.173], [9.777, 0.159, 4.546], [7.098, 8.887, 10.268], [10.387, 7.719, 8.16], [9.077, 0.831, 1.755], [5.378, 4.516, 9.296], [1.997, 7.97, 1.08], [6.227, 5.735, 6.923], [3.274, 1.458, 7.066], [8.58, 0.554, 9.807], [10.188, 9.193, 10.66], [1.564, 0.779, 1.527], [4.847, 7.555, 8.957], [3.342, 6.741, 6.62], [4.654, 9.71, 5.498], [0.909, 5.646, 6.243], [7.283, 9.612, 4.515], [0.256, 9.321, 2.87], [4.032, 1.663, 1.239], [8.873, 4.32, 2.011], [3.744, 10.201, 10.305], [2.652, 3.533, 4.398], [3.082, 6.174, 3.444], [3.861, 4.085, 6.897], [6.519, 10.395, 1.807], [1.496, 3.909, 1.294], [2.829, 2.951, 9.771], [5.383, 7.588, 4.069]], "Sn": [[6.949, 4.282, 5.393], [0.051, 0.682, 2.766], [8.291, 10.004, 0.682], [5.015, 6.078, 2.724], [2.562, 1.137, 10.625], [0.65, 9.698, 5.109], [4.411, 5.766, 8.006], [0.375, 9.491, 8.888], [3.434, 8.154, 10.363], [7.203, 1.434, 8.532], [0.017, 7.782, 1.389], [1.505, 4.596, 10.194], [7.276, 4.669, 8.445], [5.552, 10.053, 3.667]], "Zn": [[7.508, 4.488, 0.702], [3.966, 2.515, 5.457], [2.739, 8.145, 2.861], [8.266, 2.515, 2.565], [8.924, 9.045, 3.704], [3.126, 0.765, 2.897], [6.674, 7.372, 5.467], [1.343, 1.37, 7.436], [7.614, 10.089, 6.356], [9.132, 7.154, 6.665], [5.315, 0.327, 0.482], [1.093, 2.54, 4.783], [4.196, 2.774, 8.324], [6.572, 7.28, 0.405], [3.836, 8.031, 5.343], [0.543, 6.725, 4.657], [9.521, 6.408, 9.395], [10.592, 4.281, 7.224], [9.162, 1.771, 5.571], [2.754, 4.338, 2.639], [1.584, 6.949, 7.69], [4.458, 0.021, 7.02], [5.038, 3.249, 0.192], [9.843, 2.08, 9.658], [5.38, 2.874, 2.826], [6.403, 8.667, 8.504], [2.77, 5.167, 5.495], [10.691, 4.328, 2.302], [8.506, 6.005, 2.991]]}}, "structure_relaxed_by_dft": {"cubic_cell_side_angstrom": 10.699, "positions_angstrom": {"O": [[2.106, 8.527, 8.847], [5.455, 1.729, 9.537], [4.662, 7.336, 1.012], [7.515, 8.198, 6.967], [6.165, 10.503, 7.778], [8.068, 3.104, 9.432], [0.143, 3.649, 9.104], [4.394, 4.42, 1.666], [8.992, 5.351, 7.584], [0.116, 6.132, 0.034], [6.762, 3.13, 7.088], [10.566, 6.302, 2.881], [10.54, 2.612, 3.331], [7.891, 2.786, 4.496], [6.642, 2.822, 1.379], [3.848, 9.679, 2.701], [7.699, 5.913, 9.983], [8.538, 0.859, 7.121], [6.833, 6.064, 1.931], [0.714, 10.223, 7.014], [9.932, 8.138, 5.178], [0.916, 0.763, 9.35], [0.139, 2.527, 6.428], [1.644, 0.614, 4.286], [5.414, 4.451, 4.136], [8.715, 8.26, 1.879], [1.946, 8.21, 4.747], [8.0, 5.942, 4.874], [4.838, 1.392, 4.005], [2.625, 5.869, 9.153], [9.74, 0.149, 4.532], [7.079, 8.869, 10.249], [10.363, 7.699, 8.129], [9.064, 0.834, 1.744], [5.364, 4.511, 9.28], [1.996, 7.94, 1.073], [6.21, 5.732, 6.909], [3.263, 1.451, 7.062], [8.562, 0.547, 9.791], [10.164, 9.169, 10.638], [1.552, 0.778, 1.516], [4.838, 7.543, 8.932], [3.332, 6.732, 6.607], [4.642, 9.705, 5.499], [0.919, 5.62, 6.215], [7.259, 9.578, 4.523], [0.269, 9.294, 2.855], [4.022, 1.669, 1.246], [8.848, 4.301, 1.986], [3.744, 10.19, 10.273], [2.668, 3.5, 4.375], [3.056, 6.144, 3.449], [3.861, 4.08, 6.868], [6.511, 10.377, 1.818], [1.478, 3.858, 1.277], [2.834, 2.958, 9.747], [5.359, 7.581, 4.054]], "Sn": [[6.928, 4.288, 5.387], [0.053, 0.68, 2.764], [8.271, 9.979, 0.687], [4.991, 6.073, 2.71], [2.56, 1.143, 10.6], [0.638, 9.67, 5.099], [4.397, 5.757, 7.988], [0.355, 9.475, 8.862], [3.428, 8.149, 10.334], [7.196, 1.434, 8.517], [0.018, 7.76, 1.383], [1.505, 4.592, 10.173], [7.259, 4.661, 8.428], [5.534, 10.029, 3.667]], "Zn": [[7.484, 4.462, 0.683], [3.969, 2.485, 5.452], [2.715, 8.131, 2.86], [8.241, 2.501, 2.56], [8.888, 9.018, 3.695], [3.114, 0.773, 2.893], [6.659, 7.387, 5.444], [1.338, 1.372, 7.433], [7.63, 10.066, 6.354], [9.113, 7.111, 6.628], [5.326, 0.352, 0.479], [1.103, 2.541, 4.786], [4.199, 2.77, 8.297], [6.564, 7.252, 0.397], [3.821, 8.033, 5.342], [0.547, 6.698, 4.64], [9.503, 6.397, 9.364], [10.579, 4.27, 7.207], [9.146, 1.772, 5.553], [2.729, 4.304, 2.62], [1.574, 6.949, 7.655], [4.435, 10.698, 7.055], [4.999, 3.254, 0.185], [9.83, 2.072, 9.652], [5.363, 2.872, 2.819], [6.4, 8.641, 8.482], [2.796, 5.165, 5.447], [10.664, 4.313, 2.302], [8.487, 5.982, 2.98]]}}, "run_times": ["r²SCAN response to a field in our DFT code, 4 runs (100 to 102 atoms): 26 to 31 s each on one H100."]}